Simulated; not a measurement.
{"formula": "Dy3CoAlS7", "space_group": "P6_3", "property": "surface energy and band edges", "of": {"face": "(1 0 -1 0)", "termination": "half a plane of Co, with S at 0.73 Å, S at 0.84 Å, S at 1.09 Å, Dy at 1.26 Å, Dy at 1.81 Å, S at 1.94 Å, AlS at 2.74 Å, Dy at 3.13 Å, S at 3.55 Å, S at 3.94 Å, S at 4.32 Å, S at 4.70 Å, Dy at 5.12 Å, AlS at 5.51 Å, S at 6.32 Å, Dy at 6.44 Å, Dy at 6.99 Å, S at 7.16 Å, S at 7.41 Å, S at 7.53 Å and 2 Co at 8.27 Å beneath it as cut"}, "method": {"name": "r²SCAN on a slab, with HSE06 for the band edges that are marked so", "program": "our DFT code", "known_error": "Magnets with a gap are untested, and on ten faces of other crystals ionisation energies were on average 0.8 eV too low in r²SCAN and 0.4 eV off in HSE06, and up to 1.7 and 1.1 too low."}, "notes": ["The slab was started in the crystal's magnetic order, and no other was tried at the face.", "The band edges are the crystal's own, and leave out the face's states in the gap.", "The moments are sizes, for each element's outermost atoms, however deep those lie. Each is within a sphere whose radius is about 0.4 of its atom's shortest bond, so a change in that bond at the face changes the value by that alone.", "The cut leaves half of one plane on each side, and a face that ends in a whole plane can have very different values.", "The cut breaks 10.2 Co–S (2.45 to 2.55 Å) and 10.2 Dy–S (2.76 to 2.99 Å) bonds per nm², for the two new faces together.", "The slab's atoms weren't shaken in DFT, so any distortion that orders the orbitals at the face may have been missed. In our tests with a U on six faces whose ions have a choice of orbitals, shaking lowered two surface energies, by 12 and 23%.", "The band edges leave out the 4f levels of Dy, which may really lie in the gap and set the ionisation energy or the affinity.", "The slab is bare and stoichiometric. A learned potential (PET-OMat) chose its cut and starting positions, from which r²SCAN relaxed it, with its middle held. A reconstruction may have been missed.", "The remaining notes are on the crystal's structure and ground state.", "Dy is calculated as trivalent, with its 4f electrons held in the core, so their moment and levels are left out. Its PAW file is pslibrary's, regenerated with an added f projector that was set by agreement with VASP.", "r²SCAN can choose the wrong magnetic order, or give one to a crystal that really has none."], "caution": "Some of these results are doubtful; see the notes after them.", "values": {"surface_energy_J_per_m2": 0.65, "ionisation_energy_eV": 5.83, "electron_affinity_eV": 5.18, "ionisation_energy_hse06_eV": 6.42, "electron_affinity_hse06_eV": 4.57, "gap_at_face_eV": 0.33, "filled_surface_states_above_valence_top_eV": 0.31, "tensile_surface_stress_averaged_over_directions_N_per_m": -0.5, "outer_atoms_move_out_from_slab_middle_A": {"Co": -0.67}, "moment_within_spheres_of_topmost_atoms_μB": {"Co": 2.14}, "their_moment_within_spheres_in_the_crystal_μB": {"Co": 2.42}}, "structure": {"cell": {"a": 9.568, "c": 6.14}, "sites": [["Dy", "6c", 0.1558, 0.3776, 0], ["Co", "2a", 0, 0, 0.3279], ["Al", "2b", "1/3", "2/3", 0.4256], ["S", "2b", "1/3", "2/3", 0.7885], ["S", "6c", 0.0902, 0.5683, 0.2709], ["S", "6c", 0.1026, 0.2358, 0.5924]], "relaxed_in": "r²SCAN", "starting_structure": "a calculated one from the Materials Project", "slab": {"atoms": 96, "thickness_A": 33.2, "surface_cell": {"a": 6.14, "b": 9.56, "gamma": 90.0}}}, "ground_state": {"method": "r²SCAN", "program": "our DFT code", "energy_above_hull_meV_per_atom": 27, "magnetic_order_without_4f_moments": "antiferromagnetic", "kind_of_order_is_decided_in_this_method": false}, "notes_on_the_results": {"notes": ["The surface stress isn't converged with thickness: a thinner slab gives -0.1 N/m.", "Another cut of this face gives 0.79 J/m².", "The remaining notes are on the crystal's structure and ground state.", "In its magnetic order, a distortion shifts atoms by up to 0.02 Å, which is averaged out in the structure that is given.", "Without a U, the gap in r²SCAN of a compound with moments on an open d shell can be several times too narrow."]}, "run_times": {"this_property": ["The learned potential PET-OMat, first guess at the structure, which DFT may not use (48 atoms): 8 s on 4 vCPUs (AMD EPYC).", "The learned potential PET-OMat, screening and relaxations of candidate slabs, 5 runs: from 8 s (at most 96 atoms) to 7.1 min (at most 96 atoms, 7 faces) on 16 vCPUs (AMD EPYC), summing to 19 min.", "Our DFT code, r²SCAN relaxation in a fixed cell, 6 runs (spin-polarised, cell with vacuum): from 2.0 min (48 atoms, 12 k-points, 6 steps) to 16 min (144 atoms, 4 k-points, 11 steps) on 16 vCPUs (AMD EPYC), summing to 50 min.", "Our DFT code, r²SCAN relaxation in a fixed cell (240 atoms, 4 k-points, spin-polarised, cell with vacuum, 8 steps): 22 min on 32 vCPUs (AMD EPYC).", "Our DFT code, r²SCAN single point, 14 runs (spin-polarised): from 34 s (48 atoms, 6 k-points, cell with vacuum) to 13 min (96 atoms, 15 k-points, cell with vacuum) on 16 vCPUs (AMD EPYC), summing to 66 min.", "Our DFT code, r²SCAN single point, 7 runs (spin-polarised): from 11 min (48 atoms, 280 k-points) to 2.7 h (240 atoms, 20 k-points, cell with vacuum) on 32 vCPUs, summing to 5.9 h.", "Our DFT code, r²SCAN single point with band energies, 4 runs (spin-polarised): from 28 s (48 atoms, 8 k-points, bands at 1 k-point) to 15 min (96 atoms, 15 k-points, bands at 17 k-points, cell with vacuum) on 16 vCPUs (AMD EPYC), summing to 23 min.", "Our DFT code, r²SCAN single point with band energies (240 atoms, 6 k-points, bands at 14 k-points, spin-polarised, cell with vacuum): 46 min on 32 vCPUs (Intel Xeon).", "Our DFT code, HSE06 single point with band energies (48 atoms, 8 k-points, bands at 3 k-points, spin-polarised): 73 min on 32 vCPUs (AMD EPYC).", "Our DFT code, HSE06 single point, unfinished (48 atoms, 6 k-points, spin-polarised, cell with vacuum): 7.1 h on 16 vCPUs (AMD EPYC).", "Our DFT code, HSE06 single point (48 atoms, 6 k-points, spin-polarised, cell with vacuum): 6.5 h on 16 vCPUs (Intel Xeon).", "Together these used 524 vCPU-hours.", "These runs were for 6 cuts of its faces together."]}}